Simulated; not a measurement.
{"formula": "AgAuCl4", "space_group": "C2/c", "property": "point defect", "of": {"defect": "interstitial Ag"}, "method": {"name": "HSE06 supercell at one k-point, with the atoms held where r²SCAN+rVV10 left them after a search in PBEsol, and corrected for its size", "program": "VASP 6.6.1, with our DFT code for the band gap and the permittivities, and pydefect 0.10.1 for the correction"}, "notes": ["Charges from +3 to −1 were calculated, in a supercell of 60 atoms whose images lie 11.8 Å apart. There, at one mean-value k-point, away from Γ, VASP relaxed twelve defect structures with PBEsol, and then, with r²SCAN+rVV10, the best at each charge that the defect held. A relaxation stops, often at its first step in the second functional, once it is predicted to gain under 4 meV more in the first or 8 meV in the second, and that gain is counted. One that runs out of steps may have up to 50 meV left. The size correction (after Kumagai and Oba) uses a static permittivity of 5.8 to 8.4 by axis.", "VASP then ran HSE06 on three of the defect's structures and on the perfect cell, with the atoms held. Those are the states that were stable in r²SCAN or might become so, with any other spin that lay lowest in PBEsol but that neither of the two could hold, and the hybrid hasn't tested any other charge. The valence-band top is the perfect cell's highest level, moved by r²SCAN's step from its k-point to the true top, and the gap of 1.8 eV is HSE06's by our DFT code. These values leave out spin–orbit coupling, which widens the ground state's gap by 0.03 eV.", "Where Ag has a partly filled d or f shell, its levels are less sure, since its structures and spins come from semilocal functionals, and a hybrid too can misplace such a shell.", "Only its likeliest places were calculated, so a lower one may have been missed. Only the nearest neighbours are listed, so longer bonds may be left out.", "The remaining notes are on the crystal's structure and ground state.", "r²SCAN+rVV10 puts Cu's and Ag's filled d levels too high, so such a compound's gap is typically 1 to 2 eV too narrow, and can close."], "caution": "Some of these results are doubtful; see the notes after them.", "structure": {"cell": {"a": 12.405, "b": 4.024, "c": 13.041, "beta": 117.84}, "sites": [["Ag", "4e", 0, 0.4836, 0.25], ["Au", "4a", 0, 0, 0], ["Cl", "8f", 0.1206, 0.016, 0.4087], ["Cl", "8f", 0.1404, 0.3197, 0.6502]], "relaxed_in": "r²SCAN+rVV10", "starting_structure": "a measured one from the Crystallography Open Database"}, "values": {"host_band_gap_eV": 1.77, "stable_charges": [1, 0], "further_charges_may_be_stable": true, "transition_levels": [{"charges": "+1/0", "above_valence_band_eV": null, "below_conduction_band_eV": null}]}, "ground_state": {"method": "r²SCAN+rVV10", "program": "our DFT code", "energy_above_hull_meV_per_atom": 0, "magnetic_order": "none"}, "notes_on_the_results": {"notes": ["As the Fermi level rises through the gap, the defect's charge goes from +1 to 0. (+1/0) isn't settled: at a charge of 0, the study in r²SCAN, with self-interaction taken out, traps its electron, and the hybrid binds it less than that study does, and by under 0.6 eV if at all, on a structure from that study. It isn't known whether the defect can turn negative.", "Counting from the valence-band top, the study from r²SCAN+rVV10's energies, in the same gap, has (+1/0) at 1.09 eV. That study's energy at a charge of 0 isn't plain r²SCAN's, whose self-interaction tends to spread a carrier. The trapped electron's energy is taken from its orbital, as calculated in the same structure without that carrier. Not all of that study's levels are settled.", "At a charge of +1, it has 4 Cl at 2.49 to 2.78 Å and 1 Ag at 2.97 Å, and one Ag atom has moved 1.2 Å away from it.", "With self-interaction taken out, the study in r²SCAN traps an electron 0.68 eV from the conduction-band bottom, at a charge of 0. Methods can differ by half an eV or more on such a carrier, even on one structure.", "These further numbers aren't settled. A state at a charge of 0 isn't counted, since a carrier is bound less than in r²SCAN with its self-interaction taken out. If it is counted, then by HSE06's own states, at +1 and 0, (+1/0) lies 0.21 eV below the conduction-band bottom. At a charge of 0 another structure lies 0.09 eV lower, but there a carrier has a wide orbital, which in so small a cell gains too much by exchange with itself.", "No starting structure put a second electron into the first one's distortion, so a state with two may lie lower than any here, which would deepen its level or add one."], "on_the_method": {"known_error": "This sort of defect wasn't checked systematically, but donors' levels deeper than 0.1 eV were 0.3 eV from measured ones on average, and anion vacancies' 0.5 eV."}}, "run_times": {"this_property": ["Our DFT code, r²SCAN single point, 2 runs (12 atoms): 18 s (36 k-points) and 40 s (162 k-points) on 4 vCPUs (AMD EPYC).", "Our DFT code, r²SCAN single point with band energies (12 atoms, 108 k-points, bands at 146 k-points): 13 s on 16 vCPUs (AMD EPYC).", "Our DFT code, r²SCAN single point with band energies (12 atoms, 108 k-points, bands at 5 k-points): 27 s on 4 vCPUs (AMD EPYC).", "Our DFT code, HSE06 single point with band energies (12 atoms, 64 k-points, bands at 1 k-point): 3.6 min on 16 vCPUs (Intel Xeon).", "Our DFT code, r²SCAN single point with band energies (12 atoms, 100 k-points, bands at 4 k-points): 12 s on 4 vCPUs (Intel Xeon).", "Our DFT code, r²SCAN DFPT Γ-point phonons, permittivity and Born charges with their ground state (12 atoms, 162 k-points, further k-points of its own for the field's response): 90 s on 16 vCPUs (Intel Xeon).", "pydefect, finite-size charge corrections, 20 runs: 2 to 3 s each on 4 vCPUs, summing to 55 s.", "Its runs, timed or not, include those on the perfect crystal, and the semilocal search for the defect's structures."]}}